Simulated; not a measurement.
{"formula": "RhAgIn2", "space_group": "P4/mmm", "property": "electric field gradients and quadrupole couplings", "method": {"name": "r²SCAN", "program": "dft", "known_error": "In our tests on 74 crystals, 83 quadrupole couplings of various elements lay typically 10% from the measured ones, and within 25% four times in five, though small ones can be far off."}, "notes": ["The gradients are for atoms at rest. Vzz is the tensor's principal value of largest size. A coupling is the size of eQVzz/h, for the isotope's tabulated quadrupole moment Q (Stone, IAEA, INDC(NDS)-0833, 2021).", "Spin–orbit coupling is left out, which can move the gradients at and beside In. In our tests it moved some heavy elements' by next to nothing, and Bi's in Bi₂Se₃ by over half."], "caution": "Some of these results are doubtful; see the notes after them.", "structure": {"cell": {"a": 3.235, "c": 6.949}, "sites": [["Rh", "1a", 0, 0, 0], ["Ag", "1b", 0, 0, 0.5], ["In", "2h", 0.5, 0.5, 0.2286]], "relaxed_in": "r²SCAN", "starting_structure": "a calculated one from the Alexandria database"}, "values": {"sites": {"Rh": {"Vzz_1e21_V_per_m2": 1.43, "asymmetry": 0.0}, "Ag": {"Vzz_1e21_V_per_m2": 1.42, "asymmetry": 0.0}, "In": {"Vzz_1e21_V_per_m2": 1.4, "asymmetry": 0.0, "Vzz_axis": "along c", "isotope": "115In", "quadrupole_coupling_size_MHz": 26.2, "highest_NQR_line_MHz": 4.36}}}, "ground_state": {"method": "r²SCAN", "program": "dft", "energy_above_hull_meV_per_atom": 114, "magnetic_order": "none"}, "notes_on_the_results": {"notes": ["By Löwdin's projections, In's p orbital along the axis of Vzz holds 0.76 electrons, and the two across it 0.73 each on average. These counts move charge from anions to cations, so they compare only between sites with like neighbours, and to about 0.03 electron. In our tests an imbalance of under 0.2 electron followed the gradient poorly.", "At Rh and Ag, a coarser mesh of k-points may change the gradient by up to a quarter, or by 0.04 × 10²¹ V/m² where it is small."]}, "run_times": {"this_property": ["r²SCAN single point with electric field gradients (4 atoms, 13,750 k-points): 24 s on 16 vCPUs (Intel Xeon).", "r²SCAN single point with electric field gradients (4 atoms, 5,184 k-points): 38 s on 4 vCPUs (Intel Xeon).", "r²SCAN single point (4 atoms, 2,800 k-points): 14 s on 4 vCPUs (AMD EPYC).", "Together these used 9.9 vCPU-minutes."]}}